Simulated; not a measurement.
{"formula": "Cs2RbI3", "space_group": "P-3m1", "property": "electric field gradients and quadrupole couplings", "method": {"name": "r²SCAN+rVV10", "program": "dft", "known_error": "In our tests on 74 crystals, 83 quadrupole couplings of various elements lay typically 10% from the measured ones, and within 25% four times in five, though small ones can be far off."}, "notes": ["The gradients are for atoms at rest. Vzz is the tensor's principal value of largest size. A coupling is the size of eQVzz/h, for the isotope's tabulated quadrupole moment Q (Stone, IAEA, INDC(NDS)-0833, 2021). A site's number counts its element's sites in the structure's order.", "Spin–orbit coupling is left out, which can move the gradients at and beside I. In our tests it moved some heavy elements' by next to nothing, and Bi's in Bi₂Se₃ by over half.", "The remaining notes are on the crystal's structure and ground state.", "The gap of a halide in r²SCAN+rVV10 is typically 25 to 35% too narrow, by our tests.", "With spin–orbit coupling a gap in r²SCAN+rVV10 is usually too narrow, so it needn't be nearer the real one than the gap without."], "values": {"sites": {"Cs": {"Vzz_1e21_V_per_m2": -1.09, "asymmetry": 0.0, "isotope": "133Cs", "quadrupole_coupling_size_MHz": 0.09, "highest_NQR_line_MHz": 0.019}, "Rb": {"Vzz_1e21_V_per_m2": 0.84, "asymmetry": 0.0, "isotope": "87Rb", "quadrupole_coupling_size_MHz": 2.73, "highest_NQR_line_MHz": 1.36}, "I1": {"Vzz_1e21_V_per_m2": 0.95, "asymmetry": 0.0, "Vzz_axis": "along c", "isotope": "127I", "quadrupole_coupling_size_MHz": 15.8, "highest_NQR_line_MHz": 4.74}, "I2": {"Vzz_1e21_V_per_m2": -0.54, "asymmetry": 0.0, "Vzz_axis": "along c", "isotope": "127I", "quadrupole_coupling_size_MHz": 9.04, "highest_NQR_line_MHz": 2.71}}}, "structure": {"cell": {"a": 5.327, "c": 13.129}, "sites": [["Cs", "2d", "1/3", "2/3", 0.3269], ["Rb", "1a", 0, 0, 0], ["I", "1b", 0, 0, 0.5], ["I", "2d", "1/3", "2/3", 0.8465]], "relaxed_in": "r²SCAN+rVV10", "starting_structure": "a calculated one from the Open Quantum Materials Database"}, "ground_state": {"method": "r²SCAN+rVV10", "program": "dft", "energy_above_hull_meV_per_atom": 29, "magnetic_order": "none"}, "notes_on_the_results": {"notes": ["By Löwdin's projections, I1's p orbital along the axis of Vzz holds 1.79 electrons, and the two across it 1.80 each on average; I2's p orbital along the axis of Vzz holds 1.86 electrons, and the two across it 1.86 each on average. These counts move charge from anions to cations, so they compare only between sites with like neighbours, and to about 0.03 electron. In our tests an imbalance of under 0.2 electron followed the gradient poorly."]}, "run_times": {"this_property": ["r²SCAN+rVV10 single point with electric field gradients (6 atoms, 144 k-points): 20 s on 4 vCPUs (Intel Xeon).", "r²SCAN+rVV10 single point (6 atoms, 144 k-points): 22 s on 4 vCPUs (Intel Xeon).", "Together these used 2.8 vCPU-minutes."]}}